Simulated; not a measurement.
{"formula": "Ti2CrCo", "space_group": "P4/mmm", "property": "plasma frequency and Fermi velocity", "method": {"name": "r²SCAN", "program": "The DFT code and BoltzTraP2 26.3.1", "known_error": "In our tests on 28 metals, its plasma frequencies missed the measured ones by 13% in the median and were mostly too high, most of all in the magnets Fe and FeSn, at 1.7 and 2.6 times the measured."}, "notes": ["BoltzTraP2 interpolated the bands from 336 irreducible k-points. The sums over the Fermi surface are at 300 K, without spin–orbit coupling. The plasma frequency is Drude's, unscreened. All electrons are taken to have one mean free path λ, which isn't calculated. Correlations that make electrons heavier are left out.", "These are the figures of the magnetic order that is given, and can change much with that order.", "The remaining notes are on the crystal's structure and ground state.", "r²SCAN puts the magnetic metals Cr, Fe and Co too low in energy beside many of their compounds, so one that has been made can seem unstable, most of all where that element is among its competing phases.", "r²SCAN can give a metal moments that are too large, or that the real one lacks, and can choose the wrong order."], "structure": {"cell": {"a": 4.27, "c": 2.995}, "sites": [["Ti", "2e", 0, 0.5, 0.5], ["Cr", "1a", 0, 0, 0], ["Co", "1c", 0.5, 0.5, 0]], "relaxed_in": "r²SCAN", "starting_structure": "a calculated one from the Alexandria database"}, "values": {"plasma_frequency_eV": 4.79, "rms_fermi_velocity_1e5_m_per_s": 3.78, "resistivity_times_mean_free_path_1e-16_ohm_m2": 8.99, "lowest_plasma_frequency_eV": 4.63, "highest_plasma_frequency_eV": 5.1, "resistivity_times_mean_free_path_along_best_axis_1e-16_ohm_m2": 8.04, "resistivity_times_mean_free_path_along_worst_axis_1e-16_ohm_m2": 9.55, "spin_polarisation_of_current_percent": -16}, "ground_state": {"method": "r²SCAN", "program": "dft", "energy_above_hull_meV_per_atom": 73, "magnetic_order": "ferromagnetic"}, "notes_on_the_results": {"notes": ["The plasma frequency is 4.63 eV in the ab plane and 5.10 along c, with a root mean square of 4.79.", "The resistivity times λ is 9.55 × 10⁻¹⁶ Ω m² in the ab plane and 8.04 along c, with a harmonic mean of 8.99.", "The mean plasma frequency is 3.11 eV for the majority spin and 3.65 eV for the minority spin, which add in squares. In these sums the two spins have 0.27 and 0.57 states per eV and atom, with root-mean-square velocities of 4.35 and 3.49 × 10⁵ m/s. With one relaxation time, the current's spin polarisation is 16%, in favour of the minority spin."]}, "run_times": {"this_property": ["r²SCAN single point with band energies (4 atoms, 3,630 k-points, bands at 135 k-points, spin-polarised): 46 s on 4 vCPUs (Intel Xeon).", "r²SCAN single point with band energies, 2 runs (4 atoms, 3,630 k-points, spin-polarised): 16 s (bands at 320 k-points) and 17 s (bands at 336 k-points) on 16 vCPUs (Intel Xeon).", "BoltzTraP2, band interpolation and Boltzmann transport, 2 runs (4 atoms): 8 s (10 bands, 135 irreducible k-points) and 8 s (11 bands, 336 irreducible k-points) on 4 vCPUs (AMD EPYC).", "Together these used 13 vCPU-minutes."]}}